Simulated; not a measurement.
{"formula": "In2Ge2O7", "space_group": "C2/m", "property": "spin–orbit splittings at the band edges", "method": {"name": "r²SCAN with spin–orbit coupling", "program": "dft", "known_error": "In our tests on 11 semiconductors with no atom heavier than tellurium, r²SCAN's split-off energies were typically 5% under the measured ones (in Carrier and Wei, arXiv:cond-mat/0403409), while its gaps are usually too narrow, and its spin splittings have had only one test against measurement (Sakano et al., arXiv:1205.3005)."}, "notes": ["The bands, and so the gap, were made self-consistent with spin–orbit coupling, with no atom moved.", "The crystal has an inversion, which with time reversal keeps every level twofold, so no band's spins are split.", "The remaining notes are on the crystal's structure and ground state.", "The gap in r²SCAN is typically 20 to 30% too narrow, by our tests."], "structure": {"cell": {"a": 6.7, "b": 8.825, "c": 4.944, "beta": 102.47}, "sites": [["In", "4g", 0, 0.3072, 0], ["Ge", "4i", 0.2338, 0, 0.407], ["O", "2c", 0, 0, 0.5], ["O", "4i", 0.4087, 0, 0.7269], ["O", "8j", 0.2399, 0.1654, 0.2116]], "relaxed_in": "r²SCAN", "starting_structure": "a measured one from the Crystallography Open Database"}, "values": {"r²SCAN_gap_without_the_coupling_eV": 2.75, "r²SCAN_gap_with_the_coupling_eV": 2.75, "valence_top_at": "Γ", "conduction_bottom_at": "Γ", "valence_spin_splitting_meV": 0, "valence_spin_splitting_coefficient_α_eV_Å": 0, "conduction_spin_splitting_meV": 0, "conduction_spin_splitting_coefficient_α_eV_Å": 0}, "measured": ["Measured: band gap 4.43 eV."], "ground_state": {"method": "r²SCAN", "program": "dft", "energy_above_hull_meV_per_atom": 0, "magnetic_order": "none"}, "notes_on_the_results": {"notes": ["Without the coupling, neither edge is a threefold level that lies clear of the other bands, so no split-off energy is given."]}, "run_times": {"this_property": ["r²SCAN+SOC single point with band energies (11 atoms, 75 k-points, with a search for the band edges): 57 s on 16 vCPUs (Intel Xeon)."]}}